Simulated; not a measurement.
{"formula": "CaLaRh2As2", "space_group": "Imm2", "property": "Bader charges", "method": {"name": "r²SCAN, with Bader's analysis of the density", "program": "our DFT code", "known_error": "In our tests on over 100 crystals, our DFT code's and VASP's mean charges of an element differed by 0.01 e in the median, and by about 0.3 e at most, in perchlorates, where our DFT code's match a calculation with all the electrons."}, "notes": ["A Bader charge is not an oxidation state: in a salt it's usually smaller, and in an alloy it also counts how the atoms share the space.", "Our own script averages the atoms' charges, and gives any maximum of the density on a bond between two like atoms of a non-metal or metalloid to those atoms.", "Electrons between the atoms, as in an electride, count as an atom's unless the density has a maximum there."], "structure": {"cell": {"a": 4.193, "b": 4.238, "c": 14.498}, "sites": [["Ca", "2a", 0, 0, 0], ["La", "2b", 0, 0.5, 0.2476], ["Rh", "2a", 0, 0, 0.584], ["Rh", "2b", 0, 0.5, 0.8336], ["As", "2a", 0, 0, 0.4185], ["As", "2b", 0, 0.5, 0.6656]], "relaxed_in": "r²SCAN", "starting_structure": "a calculated one from the Open Quantum Materials Database"}, "values": {"mean_charges_e": {"Ca": 1.44, "La": 1.61, "Rh": -0.78, "As": -0.75}, "mean_basin_volumes_Å3": {"Ca": 13.8, "La": 21.3, "Rh": 23.3, "As": 23.6}}, "ground_state": {"method": "r²SCAN", "program": "our DFT code", "energy_above_hull_meV_per_atom": 24, "magnetic_order": "none"}, "run_times": {"this_property": ["Our DFT code, r²SCAN single point with Bader charges (6 atoms, 768 k-points): 49 s on 4 vCPUs (AMD EPYC)."]}}